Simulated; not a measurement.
{"formula": "Pt7SnSb2", "space_group": "I4/mmm", "property": "plasma frequency and Fermi velocity", "method": {"name": "r²SCAN", "program": "The DFT code and BoltzTraP2 26.3.1", "known_error": "In our tests on 28 metals, its plasma frequencies missed the measured ones by 13% in the median and were mostly too high, most of all in the magnets Fe and FeSn, at 1.7 and 2.6 times the measured."}, "notes": ["BoltzTraP2 interpolated the bands from 1872 irreducible k-points. The sums over the Fermi surface are at 300 K, without spin–orbit coupling. The plasma frequency is Drude's, unscreened. All electrons are taken to have one mean free path λ, which isn't calculated. Correlations that make electrons heavier are left out."], "structure": {"cell": {"a": 3.979, "c": 22.882}, "sites": [["Pt", "2a", 0, 0, 0], ["Pt", "4d", 0, 0.5, 0.25], ["Pt", "8g", 0, 0.5, 0.09], ["Sn", "2b", 0, 0, 0.5], ["Sb", "4e", 0, 0, 0.1687]], "relaxed_in": "r²SCAN", "starting_structure": "a calculated one from the Alexandria database"}, "values": {"plasma_frequency_eV": 3.46, "rms_fermi_velocity_1e5_m_per_s": 6.44, "resistivity_times_mean_free_path_1e-16_ohm_m2": 28.3, "lowest_plasma_frequency_eV": 3.36, "highest_plasma_frequency_eV": 3.66, "resistivity_times_mean_free_path_along_best_axis_1e-16_ohm_m2": 26.9, "resistivity_times_mean_free_path_along_worst_axis_1e-16_ohm_m2": 29.0}, "ground_state": {"method": "r²SCAN", "program": "dft", "energy_above_hull_meV_per_atom": 15, "magnetic_order": "none"}, "notes_on_the_results": {"notes": ["The plasma frequency is 3.36 eV in the ab plane and 3.66 along c, with a root mean square of 3.46. On their own k-mesh, these sums have 0.20 states per eV and atom at the Fermi level.", "The resistivity times λ is 29.0 × 10⁻¹⁶ Ω m² in the ab plane and 26.9 along c, with a harmonic mean of 28.3."]}, "run_times": {"this_property": ["r²SCAN single point with band energies (10 atoms, 256 k-points, bands at 51 k-points): 29 s on 4 vCPUs (AMD EPYC).", "r²SCAN single point with band energies, 9 runs (10 atoms, 256 k-points): from 10 s (bands at 119 k-points) to 35 s (bands at 741 k-points) on 16 vCPUs (AMD EPYC), summing to 3.5 min.", "BoltzTraP2, band interpolation and Boltzmann transport, 5 runs (10 atoms): from 6 s (7 bands, 51 irreducible k-points) to 25 s (8 bands, 1,872 irreducible k-points) on 4 vCPUs (Intel Xeon), summing to 54 s.", "Together these used 61 vCPU-minutes."]}}